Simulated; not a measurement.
{"formula": "HgO2", "space_group": "C2/m", "property": "orbital make-up of the electronic states", "method": {"name": "r²SCAN+rVV10, with Löwdin's projections of the states", "program": "our DFT code", "known_error": "In our tests on 61 crystals, our DFT code and VASP agreed within 0.05 eV on a centre and 1 point on a share nine times in ten, but another choice of orbitals often changes a share by 10 to 60% of itself, and typically moves a centre by 0.1 eV, or by 0.3 for an early metal's d and 0.7 for a metal's p."}, "notes": ["Our DFT code projects the states on free atoms' orbitals, made orthogonal by Löwdin's method, and our own script averages over energy, so counts and shares are approximate.", "A shell's centre is the mean energy of the middle 80% of its filled states, over all its element's atoms, and its marks are the means around their 10% and 90% points. Its count includes its share of the bonds, so a formally empty shell has one too.", "What a shell has below the lowest energy that is counted, as in the 2s bands of N, O and F, is left out, so its count can be short.", "Energies are from the valence-band top, and states are counted down to −12 eV, or −17 for Hg 5d. A shell may have gaps between its marks, so its centre is a mean and needn't be a level. Weight in a distant band can pull a mark far out, and the centre too.", "The shares of the highest filled and the lowest empty state are means over any states that are degenerate with them. Those within 0.3 eV can differ, since a flatter band nearby can outweigh that state.", "These states are calculated without spin–orbit coupling, which would split Hg 5d."], "caution": "Some of these results are doubtful; see the notes after them.", "structure": {"cell": {"a": 4.686, "b": 4.914, "c": 4.093, "beta": 115.04}, "sites": [["Hg", "2a", 0, 0, 0], ["O", "4i", 0.4796, 0, 0.313]], "relaxed_in": "r²SCAN+rVV10", "starting_structure": "a calculated one from the Materials Project"}, "values": {"filled_shells": {"Hg 5d": {"electrons_per_atom": 9.8, "centre_eV": -6.5, "lower_mark_eV": -7.9, "upper_mark_eV": -4.7}, "O 2p": {"electrons_per_atom": 4.5, "centre_eV": -4.32, "lower_mark_eV": -8.1, "upper_mark_eV": -0.7}}, "shares_within_0.3_eV_of_the_valence_band_top_percent": {"O 2p": 88, "Hg 5d": 9, "the rest": 3}, "shares_within_0.3_eV_of_the_conduction_band_bottom_percent": {"O 2p": 36, "Hg 5d": 11, "the rest": 53}, "shares_of_the_highest_filled_state_percent": {"O 2p": 87, "Hg 5d": 11, "the rest": 2}, "shares_of_the_lowest_empty_state_percent": {"O 2p": 34, "Hg 5d": 11, "the rest": 55}}, "ground_state": {"method": "r²SCAN+rVV10", "program": "our DFT code", "energy_above_hull_meV_per_atom": 320, "magnetic_order": "none"}, "notes_on_the_results": {"notes": ["The rest of the states lies in shells that aren't named, such as most elements' outer s, or in no orbital, as between the atoms. At the conduction-band bottom it is so large that the named shells are a poor description. Most metals' empty p shells aren't projected on, so their neighbours' counts and shares take in part of that weight.", "The remaining notes are on the crystal's structure and ground state.", "Another structure of this formula, a measured one (COD 1539442) in space group Pbca, lies 18 meV per atom below the crystal.", "At its size, the gap in r²SCAN+rVV10 is typically 20 to 40% too narrow, by our tests, and can be under half the real one."]}, "run_times": {"this_property": ["Our DFT code, r²SCAN+rVV10 single point with density of states (3 atoms, 648 k-points, 4,335-point k-mesh for the density of states): 7 s on 16 vCPUs (Intel Xeon)."]}}